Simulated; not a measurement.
{"formula": "Y3Ga5O12", "space_group": "Ia-3d", "property": "relaxed structure and ground state", "method": {"name": "LAK", "program": "VASP 6.6.1", "in_general": "The crystal is relaxed with density functional theory in VASP, a plane-wave PAW code, using LAK, a meta-GGA functional, with spin. DFT starts from a learned potential's guess (PET-MAD or PET-OMat) where that lies near the starting structure, and from the starting structure too where the guess goes far. A few collinear magnetic orders are tried wherever a moment survives, and the relaxation keeps the starting symmetry unless such an order lowers it. All this is at 0 K, for perfectly ordered crystals, without zero-point energy, spin–orbit coupling, a Hubbard U or long-range dispersion forces. VASP gives the energies, forces and stresses, and our own optimiser moves the atoms and the cell, with the stress corrected for the finite cutoff."}, "values": {"volume_Å3_per_atom": 11.9, "density_g_per_cm3": 5.63, "formation_energy_eV_per_atom": -2.846, "band_gap_eV": 4.32, "least_direct_gap_eV": 4.32, "magnetic_order": "none"}, "structure": {"cell": {"a": 12.393}, "sites": [["Y", "24c", 0.125, 0, 0.25], ["Ga", "16a", 0, 0, 0], ["Ga", "24d", 0.375, 0, 0.25], ["O", "96h", 0.0274, 0.0551, 0.6501]], "relaxed_in": "LAK", "starting_structure": "a measured one from the Crystallography Open Database", "before_relaxation": {"space_group": "Ia-3d", "cell": {"a": 12.273}, "sites": [["Y", "24c", 0.125, 0, 0.25], ["Ga", "16a", 0, 0, 0], ["Ga", "24d", 0.375, 0, 0.25], ["O", "96h", 0.0274, 0.0546, 0.6493]]}}, "measured": ["Measured at an unlisted temperature: a = 12.273 Å (Nakatsuka et al., Acta Crystallographica B, 1995; COD 2101373). The relaxed volume is 3.0% larger. In the measured cell, the relaxed fractional coordinates put every atom within 0.02 Å of its measured place."], "notes_on_the_results": {"notes": ["Relaxed Y₃Ga₅O₁₂: space group Ia-3d, 80 atoms in the primitive cell, 11.90 Å³ per atom, 5.63 g/cm³", "Neighbours: Y has 8 O (4 at 2.36 and 4 at 2.46 Å). Ga1 has 6 O at 2.01 Å [GaO₆ octahedron, angles 84 to 96°]. Ga2 has 4 O at 1.86 Å [GaO₄ tetrahedron, angles 99 to 115°]. O has 2 Ga at 1.86 and 2.01 Å (127° apart) and 2 Y at 2.36 and 2.46 Å. The shortest Y–Ga distance is 3.10 Å, Ga–Ga 3.46 Å and Y–Y 3.79 Å.", "Formation energy: −2.846 eV per atom, from hcp Y (space group P6_3/mmc, ferromagnetic in LAK, unlike the real metal), α-Ga (space group Cmce) and O₂ molecules.", "Magnetism: no moments survive from a start with parallel spins.", "Band gap (LAK): 4.32 eV, direct, at Γ."]}, "run_times": {"this_calculation": ["The learned potential PET-MAD, first guess at the structure, which DFT may not use (80 atoms): 13 s on 4 vCPUs (AMD EPYC).", "VASP, LAK single point, 2 runs (80 atoms): 18 min (3×3×3 k-mesh) and 22 min (2×2×2 k-mesh, spin-polarised, light settings) on 16 vCPUs (Intel Xeon).", "The learned potential PET-OMat, finite-difference Hessian to precondition DFT's relaxation (80 atoms): 11 s on 4 vCPUs (Intel Xeon).", "VASP, LAK relaxation (80 atoms, 2×2×2 k-mesh, 3 steps): 29 min on 16 vCPUs (Intel Xeon).", "VASP, LAK single point with band energies (80 atoms, 3×3×3 k-mesh, bands at 10 k-points): 44 min on 16 vCPUs (AMD EPYC).", "Together these used 30 vCPU-hours."]}}